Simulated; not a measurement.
{"step": "H in the O vacancy → the vacancy + H on a nearby anion, in a cell of charge +1", "site": "a vacancy of O", "place": "1.7 Å into the amorphous Al₂O₃ from interface 2, the N face, (000-1), of GaN under Al₂O₃", "stack": "Al₂O₃ on GaN(0001)", "series": ["the step H in the O vacancy → the vacancy + H on a nearby anion, in a cell of charge +1, at the O vacancy of amorphous Al₂O₃ in a stack of Al₂O₃ on GaN(0001), by its depth at interface 2, the N face, (000-1), of GaN under Al₂O₃", "H in the O vacancy → the vacancy + H on a nearby anion, in a cell of charge +1, at the vacancy that O254 leaves in a stack of Al₂O₃ on Al₀.₂₅Ga₀.₇₅N(0001), and in stacks of the same bonding, by the channel's share of Al"], "model": "The clean cell has 285 atoms and is 11.5 × 11.5 Å in the plane. It repeats 13 Å of GaN and 11 Å of amorphous Al₂O₃, with no vacuum. The cell is a periodic stack of 13 Å of GaN(0001), at its own r²SCAN lattice in the plane, and 11 Å of amorphous Al₂O₃, of about 3.2 g/cm³. The channel's two faces have 14 Ga–O, 12 N–Al, 3 N–H and 1 Ga–H bonds. The film has just enough oxygen to close every shell. The learned potentials NEP89 and PET-MAD melted the film and cooled it over about 110 ps, with restraints that kept the faces' chosen bonds, the layers and a small dipole, and hindered its crystallising. It was chosen from several such quenches for a clean gap and a weak field in the channel, in r²SCAN. r²SCAN made and undid 24 defects in it, to let it settle, and relaxed its atoms and its period. A real interface has many local structures, and this is only one model. The disorder of so small a cell leaves a built-in field of about 0.9 V/nm in the film, in HSE06, which shifts its levels with depth. The Al₂O₃ has partly ordered, following the crystal, with its O in five planes, so it is no true glass, though its band edges are taken as the glass's.", "method": "Plane-wave PAW DFT in our DFT code, with waves that fade out about a cutoff of 510 eV and end at 561, the one k-point (¼, ¼, ¼) and 0.01 eV of Gaussian smearing. A model of springs sketched routes for this step, with its possible partners and the sides from which they meet. A learned potential followed those, and proposed 4 routes. The meta-GGA r²SCAN took a single point at each one's top, and relaxed the ends of each, with all atoms free in a fixed lattice. It ran a climbing-image nudged elastic band of five inner images on 2 of them, and the one with about the lowest top is given, with a preference for the named bonds and for low ends. The screened hybrid HSE06 then relaxed that route's ends and band again. The values in the double range-separated hybrid HISS are single points on HSE06's structures. A charge's periodic images are removed by this study's own solution of Komsa and Pasquarello's model for layered dielectrics. A band edge is the bulk's in the same functional, lined up by the potential in its layer. Every functional's start, top and end were solved with a search for lower electronic states. This is one step at one site of one model, and another mechanism can be lower. The energies have no vibrations, tunnelling or temperature.", "known_errors": "Against 10 measured activation energies of H₂'s reaction with dangling bonds and of the H's loss, with zero-point terms, HSE06 was 0.35 eV off on average (16% of their size). That missed our marks, but beat predicting no change between like cases. The others' mean misses were: HISS 0.36 eV (17%), r²SCAN 0.39 eV (18%). At the Si and Ge of a channel, its barriers counted from H₂ in the gas were on average 0.33 eV too low (21%), and its energies to free an H atom 0.48 eV too high (18%). Some of the measured barriers count from H₂ dissolved in the oxide, which could move that first error by 0.1 eV (6%) either way. Those are all in Si, SiGe, SiC or SiO₂, and no other material's, passivant's or step's energy was checked. In 162 cases drawn at random, a wider search from another seed found a top over 0.1 eV lower in r²SCAN for 11, by up to 1.05 eV (65% of its barrier). In 124 cases, VASP's r²SCAN barrier on the same structures differed by 0.01 eV on average (0.9%).", "notes": ["In HSE06 the program warned that an end may lie above its minimum, which would make the barrier from it too low.", "In HSE06 the path passes a well of at least 0.71 eV, so it is more than one step, and only one of its tops was climbed.", "In HSE06 the path dips at least 0.71 eV under its end on that side of the top, so the barrier from that dip is higher."], "conventions": "The reaction energy is the end's less the start's. Each is this route's own local minimum, with the reactants or the products side by side, and their lowest form can lie well under it. Atoms keep their numbers in the clean stack, but for added ones and the site's own H, which follow those, and z runs across the layers. Each near atom is given in one periodic image, so a bond may cross the cell's edge. An IAO charge is an atom's charge in our DFT code's intrinsic atomic orbitals. This thin cell's gap is wider than the bulk's, so it can hold a carrier on atoms that it would leave in a thick layer.", "bonds_in_HSE06": {"broken": ["Al188–H286", "Al220–H286", "O237–Al262"], "formed": ["O193–H286"]}, "barrier_eV": {"HSE06": 2.99, "HISS": 3.09, "r²SCAN": 3.22}, "reverse_barrier_eV": {"HSE06": 0.36, "HISS": 0.3, "r²SCAN": 0.43}, "reaction_energy_eV": {"HSE06": 2.63, "HISS": 2.79, "r²SCAN": 2.8}, "agreement_of_the_functionals": {"spread_of_the_barrier": "0.23 eV, or 8% of HSE06's barrier", "all_give_the_reaction_energy_one_sign": true}, "paths": {"HSE06": {"distance_along_it_angstrom": [0.0, 1.23, 2.42, 3.75, 5.33, 6.45, 7.8], "uncorrected_energy_eV": [0.0, 1.99, 2.59, 3.0, 2.67, 1.92, 2.63], "lengths_angstrom": {"Al188–H286": [1.79, 2.36, 2.89, 3.88, 4.85, 4.77, 5.01], "O193–H286": [2.57, 1.44, 0.97, 1.0, 0.99, 1.9, 0.98], "Al220–H286": [1.84, 1.92, 2.82, 3.92, 4.32, 4.73, 4.29], "O237–Al262": [2.09, 2.6, 2.63, 2.62, 2.52, 2.19, 2.51], "Al248–H286": [2.82, 2.33, 2.21, 1.98, 2.06, 2.0, 2.18]}}, "r²SCAN": {"distance_along_it_angstrom": [0.0, 0.81, 1.74, 2.77, 3.88, 4.96, 5.95], "uncorrected_energy_eV": [0.0, 0.67, 2.35, 2.94, 3.23, 3.02, 2.8], "lengths_angstrom": {"Al188–H286": [1.79, 2.1, 2.63, 3.03, 3.87, 4.53, 5.03], "O193–H286": [2.57, 2.07, 1.07, 0.97, 1.0, 1.01, 0.98], "Al220–H286": [1.84, 1.78, 2.15, 3.03, 3.92, 4.27, 4.29], "O237–Al262": [2.1, 2.57, 2.61, 2.64, 2.61, 2.55, 2.49], "Al248–H286": [2.82, 2.58, 2.25, 2.17, 1.98, 1.9, 2.2]}}}, "hydrogen's_vibrations_in_r²SCAN": {"moving_atoms_with_all_others_held": ["H286"], "harmonic_modes_per_cm": {"start": [868, 1017, 1313], "top": [440, 1360, 2966], "end": [663, 1102, 3354]}, "note": "The top's unstable mode needs atoms that are held here, so it isn't among these, and the top's zero-point term keeps a mode too many.", "zero_point_energy_to_add_eV": {"barrier": {"H": 0.097, "D": 0.069}, "reverse_barrier": {"H": -0.022, "D": -0.015}, "reaction_energy": {"H": 0.119, "D": 0.084}}}, "rates": {"about": "Estimates as (kT/h) exp(−barrier/kT), with any zero-point term above, and with no entropy or tunnelling. They are for atoms that already lie as at that end, so the supply of a reactant isn't in them. A barrier under 0.15 eV has none, nor has a path with no top between its ends, or an end that is held or that lies over a dip. The isotope ratio is from the harmonic partition functions of the modes above. An error of 0.1 eV is a factor of 18 at 125 °C, and of 6 at 400 °C.", "forward at 125 °C": {"log10_per_second": {"HSE06": -26.2, "HISS": -27.4, "r²SCAN": -29.1}, "spread_in_decades": 2.9, "rate_over_that_with_D_for_every_moving_H": 0.4}, "forward at 400 °C": {"log10_per_second": {"HSE06": -10.0, "HISS": -10.7, "r²SCAN": -11.7}, "spread_in_decades": 1.7, "rate_over_that_with_D_for_every_moving_H": 0.6}, "reverse at 125 °C": {"log10_per_second": {"r²SCAN": 7.8}, "rate_over_that_with_D_for_every_moving_H": 1.2}, "reverse at 400 °C": {"log10_per_second": {"r²SCAN": 10.1}, "rate_over_that_with_D_for_every_moving_H": 1.1}}, "electrons_in_HSE06": {"gap of GaN, eV": 3.21, "start": {"iao_charges": {"H286": -0.25, "Al188": 1.16, "Al220": 1.19, "Al248": 1.34, "O193": -0.9}, "localised orbitals over the valence edge of GaN": [{"eV": 4.75, "spin": "both", "filling": 0.0, "largest_shares": {"H286": 0.1, "Al220": 0.08, "Al188": 0.06, "O243": 0.03}}]}, "top": {"iao_charges": {"H286": 0.39, "Al188": 0.86, "Al220": 0.84, "Al248": 1.33, "O193": -0.81}, "localised orbitals over the valence edge of GaN": [{"eV": 1.05, "spin": "both", "filling": 1.0, "largest_shares": {"Al220": 0.28, "Al188": 0.26, "N2": 0.06, "O242": 0.06}}]}, "end": {"iao_charges": {"H286": 0.4, "Al188": 0.92, "Al220": 0.85, "Al248": 1.24, "O193": -0.73}, "localised orbitals over the valence edge of GaN": [{"eV": 0.83, "spin": "both", "filling": 1.0, "largest_shares": {"Al220": 0.26, "Al188": 0.22, "Al248": 0.07, "O221": 0.05}}]}}, "ends_in_HSE06": {"start": [{"atom": "H286", "bonds_angstrom": {"Al188": 1.794, "Al220": 1.84}, "bond_angles_degrees": [136.2]}, {"atom": "Al188", "bonds_angstrom": {"H286": 1.794, "O249": 1.819, "O243": 1.836, "N2": 1.927, "O221": 2.118}}, {"atom": "Al220", "bonds_angstrom": {"O242": 1.821, "H286": 1.84, "O269": 1.902, "N5": 1.919, "O282": 1.989}}, {"atom": "Al248", "bonds_angstrom": {"O263": 1.673, "O281": 1.768, "O193": 1.787, "O221": 1.922}, "bond_angles_degrees": [95.3, 95.5, 101.8, 111.0, 125.8, 130.7]}, {"atom": "O193", "bonds_angstrom": {"Al248": 1.787, "Al244": 1.803, "Al240": 1.902}, "bond_angles_degrees": [101.2, 115.1, 131.6]}], "end": [{"atom": "H286", "bonds_angstrom": {"O193": 0.98}}, {"atom": "Al188", "bonds_angstrom": {"O249": 1.86, "O243": 1.887, "N2": 1.962, "O221": 2.178}, "bond_angles_degrees": [75.6, 77.2, 95.0, 103.6, 119.2, 170.1]}, {"atom": "Al220", "bonds_angstrom": {"O242": 1.859, "N5": 1.949, "O269": 1.995, "O282": 2.078}, "bond_angles_degrees": [72.2, 73.7, 90.7, 102.4, 134.8, 146.9]}, {"atom": "Al248", "bonds_angstrom": {"O263": 1.695, "O281": 1.767, "O221": 1.863, "O193": 1.888}, "bond_angles_degrees": [91.4, 93.1, 95.8, 106.2, 125.7, 149.9]}, {"atom": "O193", "bonds_angstrom": {"H286": 0.98, "Al244": 1.868, "Al248": 1.888, "Al240": 2.2}, "bond_angles_degrees": [93.6, 96.2, 100.6, 102.2, 119.1, 135.9]}]}, "near_atoms_in_HSE06_angstrom": {"start": {"H286": [1.4, -1.29, 2.35], "O193": [-0.19, -1.42, 0.33], "O277": [-1.01, 1.23, 0.2], "Al244": [-1.7, -0.45, 0.51], "Al248": [1.37, -1.05, -0.46], "O263": [1.24, 0.28, -1.46], "O227": [-1.36, 0.65, -2.52], "Al252": [0.43, 1.09, -2.76], "O221": [2.97, -0.46, 0.43], "O258": [-3.09, 0.19, -0.45], "O210": [-2.27, -0.31, 2.23], "O266": [-2.44, -2.26, 0.21], "O281": [1.77, -2.74, -0.82], "Al173": [3.27, 1.38, 0.01], "H166": [-0.22, 0.33, 3.67], "Al240": [-0.9, -3.14, -0.03], "Al188": [3.0, -0.5, 2.55], "Al220": [0.7, -2.97, 2.64], "O282": [0.39, -3.96, 0.95], "O170": [-0.51, -3.52, -1.73], "Al186": [-1.54, -0.43, -3.91], "O269": [-1.19, -3.2, 2.58], "Al194": [4.35, -1.79, 0.18], "O242": [2.31, -3.71, 2.25], "O249": [4.23, -1.77, 2.12], "N2": [2.92, -0.45, 4.47], "N5": [0.72, -2.75, 4.55], "O237": [-1.54, -5.19, -0.12], "Al262": [-1.68, -4.77, -2.16]}, "top, those over 0.1 Å from the start": {"H286": [0.0, 0.0, 0.0], "O193": [-0.07, -0.96, 0.27], "Al244": [-1.8, -0.46, 0.53], "Al248": [1.57, -1.07, -0.56], "O221": [3.06, -0.46, 0.32], "O266": [-2.34, -2.28, 0.23], "Al240": [-1.11, -3.56, -0.05], "Al188": [2.82, -0.6, 2.59], "Al220": [0.84, -2.69, 2.73], "O282": [0.37, -3.98, 0.81], "O170": [-0.58, -3.64, -1.74], "O237": [-1.63, -5.25, 0.14], "Al262": [-1.74, -4.77, -2.43]}, "end, those over 0.1 Å from the start": {"H286": [-0.54, -1.12, -1.12], "O193": [-0.35, -1.33, -0.19], "Al244": [-1.81, -0.4, 0.53], "Al248": [1.5, -1.02, -0.36], "O227": [-1.32, 0.51, -2.43], "O221": [3.11, -0.41, 0.35], "Al240": [-1.08, -3.4, -0.02], "Al188": [2.87, -0.54, 2.51], "Al220": [0.76, -2.8, 2.61], "O237": [-1.58, -5.19, 0.09], "Al262": [-1.7, -4.75, -2.38]}}, "other_routes_in_r²SCAN": ["Its top lies 0.30 eV over the given one's."], "run_times": ["r²SCAN relaxation in our DFT code (285 atoms): 92 s on 16 vCPUs (AMD EPYC).", "r²SCAN single point with a search for lower states in our DFT code, 4 runs (285 atoms): 141 to 386 s each on 16 vCPUs (AMD EPYC).", "sketches of the reaction's routes from a model of springs: 5 s on 2 vCPUs (Intel Xeon).", "searches for saddles and their ends with a learned potential, and not DFT (285 atoms): 59 s on one shared H100.", "r²SCAN single point in our DFT code, 4 runs (285 atoms): 59 to 157 s each on 16 vCPUs (AMD EPYC, Intel Xeon).", "r²SCAN relaxation of a reaction's end in our DFT code, 8 runs (285 atoms): 107 to 391 s each on 16 vCPUs (AMD EPYC, Intel Xeon).", "r²SCAN elastic band in our DFT code, 2 runs (285 atoms): 45 to 56 s each on one H100.", "HSE06 relaxation in our DFT code (285 atoms): 342 s on 16 vCPUs (AMD EPYC).", "HSE06 single point with a search for lower states in our DFT code, 4 runs (285 atoms): 611 to 901 s each on 32 vCPUs (AMD EPYC).", "HSE06 relaxation of a reaction's end in our DFT code, 2 runs (285 atoms): 210 to 697 s each on 16 vCPUs (AMD EPYC, Intel Xeon).", "HSE06 elastic band in our DFT code (285 atoms): 5,248 s on 32 vCPUs (Intel Xeon).", "HISS single point with a search for lower states in our DFT code, 4 runs (285 atoms): 607 to 1,775 s each on 32 vCPUs (AMD EPYC, Intel Xeon).", "r²SCAN displacements of hydrogen in our DFT code, 3 runs (285 atoms): 298 to 889 s each on 16 vCPUs (Intel Xeon)."]}